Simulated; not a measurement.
{"formula": "SnV3O8", "space_group": "Cm", "property": "infrared spectrum", "method": {"name": "r²SCAN+U (U = 1 eV on V), from the harmonic vibrations at Γ and the Born charges, with those charges from Berry phases, and with the electronic permittivity in HSE06", "program": "dft", "known_error": "In our tests of r²SCAN on 200 measured infrared and Raman lines of 41 crystals, half of the frequencies were within 1.6% and nine in ten within 7%, soft ones worst, but no intensity was compared with a measurement; none of those tests was on a magnet."}, "notes": ["In our tests HSE06's electronic permittivity was 5% below the measured one in MnO, and 7 to 25% below PBEsol+U's in four oxides.", "By symmetry, the optical modes are 22A′ + 11A″, seen in both Raman and infrared spectra.", "Only a few kinds of bond are examined in naming a mode's motion, so it may also stretch others.", "The lines are at their harmonic, transverse frequencies. Stability away from Γ wasn't calculated. Intensities are areas, averaged over directions and for a mole of the formula as it's written. A relative one has the largest as 100. Brackets give the direction of the field that is absorbed. Only the main shares of the kinetic energy are given.", "The values leave out spin–orbit coupling.", "The remaining notes are on the crystal's structure and ground state.", "Another structure of this formula, one from Alexandria in space group P2, lies 34 meV per atom below the crystal.", "r²SCAN+U can choose the wrong magnetic order, or give one to a crystal that really has none.", "A U can give moments to a compound with one d electron that really has none, as it does the metal SrVO₃, and VO₂, whose ions really pair."], "caution": "Some of these results are doubtful; see the notes after them.", "structure": {"cell": {"a": 12.307, "b": 3.791, "c": 6.545, "beta": 106.84}, "sites": [["Sn", "2a", 0, 0, 0], ["V", "2a", 0.0944, 0, 0.5821], ["V", "2a", 0.2945, 0, 0.9744], ["V", "2a", 0.3952, 0, 0.563], ["O", "2a", 0.0702, 0, 0.3142], ["O", "2a", 0.1415, 0, 0.9175], ["O", "2a", 0.2566, 0, 0.6703], ["O", "2a", 0.337, 0, 0.3041], ["O", "2a", 0.4577, 0, 0.9442], ["O", "2a", 0.5587, 0, 0.5998], ["O", "2a", 0.8306, 0, 0.0026], ["O", "2a", 0.938, 0, 0.6419]], "relaxed_in": "r²SCAN+U (U = 1 eV on V)", "starting_structure": "a calculated one from the Alexandria database"}, "values": {"infrared_active_lines": 33, "strongest_line_cm-1": 454, "its_intensity_km_per_mol": 3358, "total_intensity_km_per_mol": 14362, "highest_polar_longitudinal_frequency_cm-1": 1025, "lines": [{"frequency_cm-1": 118, "symmetry": "A″ (∥ b)", "relative_intensity": 0, "raman_active": true, "kinetic_energy": "V 82%"}, {"frequency_cm-1": 122, "symmetry": "A′ (⊥ b)", "relative_intensity": 1, "raman_active": true, "kinetic_energy": "V 55%, Sn 28%, O 17%"}, {"frequency_cm-1": 123, "symmetry": "A″ (∥ b)", "relative_intensity": 36, "raman_active": true, "kinetic_energy": "V 67%, Sn 19%"}, {"frequency_cm-1": 159, "symmetry": "A′ (⊥ b)", "relative_intensity": 1, "raman_active": true, "kinetic_energy": "O 49%, V 37%"}, {"frequency_cm-1": 178, "symmetry": "A′ (⊥ b)", "relative_intensity": 2, "raman_active": true, "kinetic_energy": "O 54%, Sn 28%, V 17%"}, {"frequency_cm-1": 181, "symmetry": "A″ (∥ b)", "relative_intensity": 17, "raman_active": true, "kinetic_energy": "O 50%, Sn 28%, V 22%"}, {"frequency_cm-1": 209, "symmetry": "A″ (∥ b)", "relative_intensity": 0, "raman_active": true, "kinetic_energy": "O 65%, V 35%"}, {"frequency_cm-1": 229, "symmetry": "A′ (⊥ b)", "relative_intensity": 2, "raman_active": true, "kinetic_energy": "O 50%, V 48%"}, {"frequency_cm-1": 243, "symmetry": "A″ (∥ b)", "relative_intensity": 2, "raman_active": true, "kinetic_energy": "O 97%"}, {"frequency_cm-1": 251, "symmetry": "A′ (⊥ b)", "relative_intensity": 6, "raman_active": true, "kinetic_energy": "O 88%"}, {"frequency_cm-1": 269, "symmetry": "A′ (⊥ b)", "relative_intensity": 1, "raman_active": true, "kinetic_energy": "O 60%, V 40%"}, {"frequency_cm-1": 283, "symmetry": "A″ (∥ b)", "relative_intensity": 0, "raman_active": true, "kinetic_energy": "O 77%, V 22%"}, {"frequency_cm-1": 292, "symmetry": "A′ (⊥ b)", "relative_intensity": 1, "raman_active": true, "kinetic_energy": "O 64%, V 29%"}, {"frequency_cm-1": 326, "symmetry": "A′ (⊥ b)", "relative_intensity": 2, "raman_active": true, "kinetic_energy": "O 76%, V 20%"}, {"frequency_cm-1": 329, "symmetry": "A″ (∥ b)", "relative_intensity": 23, "raman_active": true, "kinetic_energy": "O 87%"}, {"frequency_cm-1": 348, "symmetry": "A′ (⊥ b)", "relative_intensity": 7, "raman_active": true, "kinetic_energy": "O 44%, V 41%, Sn 15%"}, {"frequency_cm-1": 359, "symmetry": "A′ (⊥ b)", "relative_intensity": 3, "raman_active": true, "kinetic_energy": "O 75%, V 17%"}, {"frequency_cm-1": 386, "symmetry": "A′ (⊥ b)", "relative_intensity": 13, "raman_active": true, "kinetic_energy": "O 60%, V 29%"}, {"frequency_cm-1": 401, "symmetry": "A′ (⊥ b)", "relative_intensity": 16, "raman_active": true, "kinetic_energy": "O 71%, V 26%"}, {"frequency_cm-1": 450, "symmetry": "A′ (⊥ b)", "relative_intensity": 4, "raman_active": true, "kinetic_energy": "O 85%"}, {"frequency_cm-1": 454, "symmetry": "A″ (∥ b)", "relative_intensity": 100, "raman_active": true, "kinetic_energy": "O 90%", "motion": "stretches V–O"}, {"frequency_cm-1": 455, "symmetry": "A′ (⊥ b)", "relative_intensity": 5, "raman_active": true, "kinetic_energy": "O 83%, V 15%"}, {"frequency_cm-1": 462, "symmetry": "A″ (∥ b)", "relative_intensity": 0, "raman_active": true, "kinetic_energy": "O 89%", "motion": "stretches V–O"}, {"frequency_cm-1": 469, "symmetry": "A′ (⊥ b)", "relative_intensity": 24, "raman_active": true, "kinetic_energy": "O 48%, V 47%"}, {"frequency_cm-1": 479, "symmetry": "A′ (⊥ b)", "relative_intensity": 14, "raman_active": true, "kinetic_energy": "O 90%"}, {"frequency_cm-1": 522, "symmetry": "A′ (⊥ b)", "relative_intensity": 3, "raman_active": true, "kinetic_energy": "O 94%"}, {"frequency_cm-1": 536, "symmetry": "A′ (⊥ b)", "relative_intensity": 10, "raman_active": true, "kinetic_energy": "O 81%, V 19%", "motion": "stretches V–O"}, {"frequency_cm-1": 561, "symmetry": "A′ (⊥ b)", "relative_intensity": 0, "raman_active": true, "kinetic_energy": "O 89%", "motion": "stretches V–O"}, {"frequency_cm-1": 607, "symmetry": "A″ (∥ b)", "relative_intensity": 0, "raman_active": true, "kinetic_energy": "O 98%"}, {"frequency_cm-1": 813, "symmetry": "A′ (⊥ b)", "relative_intensity": 28, "raman_active": true, "kinetic_energy": "O 91%", "motion": "stretches V–O"}, {"frequency_cm-1": 832, "symmetry": "A″ (∥ b)", "relative_intensity": 5, "raman_active": true, "kinetic_energy": "O 94%"}, {"frequency_cm-1": 895, "symmetry": "A′ (⊥ b)", "relative_intensity": 5, "raman_active": true, "kinetic_energy": "O 85%, V 15%", "motion": "stretches V–O"}, {"frequency_cm-1": 907, "symmetry": "A′ (⊥ b)", "relative_intensity": 94, "raman_active": true, "kinetic_energy": "O 79%, V 21%", "motion": "stretches V–O"}]}, "ground_state": {"method": "r²SCAN+U", "program": "dft", "energy_above_hull_meV_per_atom": 75, "magnetic_order": "ferromagnetic"}, "notes_on_the_results": {"notes": ["For one entry of the Born tensor of the site V2, r²SCAN+U gives 2.21 e and HSE06 gives 4.27 e. So large a difference is rare in our runs, and either calculation's Born charges may be far off, as may any figure that rests on them.", "The second strongest line, at 907 cm⁻¹, is 94% as strong as the strongest, so a small error could make them change places.", "The Born charges, as means over directions and each element's atoms, are 4.92 for Sn, 3.97 for V and −2.11 for O. A line's dipole needn't follow from the mean Born charges, since their principal values run from 1.73 to 6.71 for V and from −6.06 to 0.84 for O."]}, "run_times": {"this_property": ["r²SCAN+U finite-difference Γ-point phonons with their ground state (12 atoms, 270 k-points, spin-polarised): 10 min on 16 vCPUs (AMD EPYC).", "r²SCAN+U single point with Berry-phase polarisation, 49 runs (12 atoms, 600 k-points, spin-polarised): 29 to 77 s each on 16 vCPUs (AMD EPYC), summing to 39 min.", "HSE06 single point (12 atoms, 72 k-points, spin-polarised): 5.4 min on 16 vCPUs (AMD EPYC).", "HSE06 DFPT permittivity and Born charges with their ground state (12 atoms, 72 k-points, spin-polarised): 45 min on 32 vCPUs (AMD EPYC).", "Together these used 39 vCPU-hours."]}}